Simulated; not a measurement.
{"formula": "Y2Pd4ZnSn3", "space_group": "P-4m2", "property": "orbital make-up of the electronic states", "method": {"name": "r²SCAN, with Löwdin's projections of the states", "program": "our DFT code", "known_error": "In our tests on 61 crystals, our DFT code and VASP agreed within 0.05 eV on a centre and 1 point on a share nine times in ten, but another choice of orbitals often changes a share by 10 to 60% of itself, and typically moves a centre by 0.1 eV, or by 0.3 for an early metal's d and 0.7 for a metal's p."}, "notes": ["Our DFT code projects the states on free atoms' orbitals, made orthogonal by Löwdin's method, and our own script averages over energy, so counts and shares are approximate.", "A shell's centre is the mean energy of the middle 80% of its filled states, over all its element's atoms, and its marks are the means around their 10% and 90% points. Its count includes its share of the bonds, so a formally empty shell has one too.", "In our tests against measurement (in arXiv:1505.05245 and arXiv:2007.11150), r²SCAN put the d states of Zn and Cd 1.6 to 3.2 eV too high.", "Energies are from the Fermi level, and states are counted down to −12 eV, or −17 for Y 4d, Zn 3d, Sn 5s and Sn 5p. A shell may have gaps between its marks, so its centre is a mean and needn't be a level. Weight in a distant band can pull a mark far out, and the centre too.", "Densities of states are of both spins, and are converged to about 5%, except beside narrow peaks and in dips. Those at the Fermi level are averaged over about 0.1 eV, so beside a steep edge they take in its tail.", "The rest of the states lies in shells that aren't named, such as most elements' outer s, or in no orbital, as between the atoms. Most metals' empty p shells aren't projected on, so their neighbours' counts and shares take in part of that weight.", "The d shell of Y is wide enough to take in part of the neighbours' states, so its weight in the filled states and at the Fermi level can be too high.", "These states are calculated without spin–orbit coupling, which would split Sn 5p."], "structure": {"cell": {"a": 4.323, "c": 11.07}, "sites": [["Y", "2g", 0, 0.5, 0.2602], ["Pd", "1a", 0, 0, 0], ["Pd", "1b", 0.5, 0.5, 0], ["Pd", "2g", 0, 0.5, 0.6328], ["Zn", "1c", 0.5, 0.5, 0.5], ["Sn", "1d", 0, 0, 0.5], ["Sn", "2g", 0, 0.5, 0.8635]], "relaxed_in": "r²SCAN", "starting_structure": "a guess, made by putting other elements into a known structure and scaling its cell"}, "values": {"filled_shells": {"Y 4d": {"electrons_per_atom": 2.0, "centre_eV": -2.08, "lower_mark_eV": -6.4, "upper_mark_eV": -0.2}, "Pd 4d": {"electrons_per_atom": 9.3, "centre_eV": -3.39, "lower_mark_eV": -4.7, "upper_mark_eV": -2.0}, "Zn 3d": {"electrons_per_atom": 10.0, "centre_eV": -7.25, "lower_mark_eV": -7.3, "upper_mark_eV": -6.9}, "Sn 5s": {"electrons_per_atom": 1.4, "centre_eV": -7.95, "lower_mark_eV": -9.2, "upper_mark_eV": -2.7}, "Sn 5p": {"electrons_per_atom": 3.0, "centre_eV": -3.0, "lower_mark_eV": -5.3, "upper_mark_eV": -0.4}}, "states_at_the_fermi_level_per_eV_per_atom": 0.51, "mean_states_per_eV_per_atom_in_ranges_from_the_fermi_level": {"−1.5 to 0 eV": 0.53, "−0.3 to 0 eV": 0.62, "0 to 0.3 eV": 0.46, "0 to 1.5 eV": 0.41}, "shares_at_the_fermi_level_percent": {"Y 4d": 35, "Sn 5p": 30, "Pd 4d": 21, "Sn 5s": 2, "the rest": 13}, "states_at_the_fermi_level_per_eV_per_atom_of_its_element": {"Y 4d": 0.88, "Pd 4d": 0.27, "Zn 3d": 0.011, "Sn 5s": 0.029, "Sn 5p": 0.51}}, "ground_state": {"method": "r²SCAN", "program": "our DFT code", "energy_above_hull_meV_per_atom": 86, "magnetic_order": "none"}, "notes_on_the_results": {"notes": ["Within 1.5 eV of the Fermi level the density of states, per eV and atom and averaged over about 0.1 eV, is highest (0.74) at −0.40 eV. It stays above half of that from −1.63 to +0.83 eV, which reaches beyond those 1.5 eV. Within 1.5 eV of the Fermi level it is lowest (0.32) at the upper end of that range."]}, "run_times": {"this_property": ["Our DFT code, r²SCAN single point with density of states (10 atoms, 256 k-points, 1,350-point k-mesh for the density of states): 37 s on 16 vCPUs (AMD EPYC)."]}}